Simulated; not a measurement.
{"formula": "Fe5Si3", "space_group": "P6_3/mcm", "property": "surface energy and work function", "of": {"face": "(1 0 -1 1)", "termination": "Fe, with FeSi at 0.52 Å beneath it as cut"}, "method": {"name": "r²SCAN on a slab", "program": "dft", "known_error": "In our r²SCAN tests on four faces of Fe and Ni, work functions were 0.25 to 1.0 eV too low, and Fe's mean surface energy matched measurement; other magnets' are untested."}, "notes": ["The slab was started in the crystal's magnetic order, and no other was tried at the face.", "The surface stress is rough: in our test on one face of a metal, it went from 0.8 to 1.9 N/m with the mesh and the thickness.", "The moments are sizes, for each element's outermost atoms, however deep those lie. Each is within a sphere whose radius is about 0.4 of its atom's shortest bond, so a change in that bond at the face changes the value by that alone.", "The cut parts a slightly buckled plane of atoms, and a face that ends in the whole plane can have very different values.", "The cut breaks 36.0 Fe–Fe (2.34 to 2.92 Å) and 36.0 Fe–Si (2.33 to 2.59 Å) bonds per nm², for the two new faces together.", "The slab is bare and stoichiometric. A learned potential (PET-OMat) chose its cut and starting positions, from which r²SCAN relaxed it. A reconstruction may have been missed, and no other thickness was tried.", "The remaining notes are on the crystal's structure and ground state.", "r²SCAN puts the magnetic metals Cr, Fe and Co too low in energy beside many of their compounds, so one that has been made can seem unstable, most of all where that element is among its competing phases.", "r²SCAN can give a metal moments that are too large, or that the real one lacks, and can choose the wrong order."], "caution": "The crystal's structure or ground state is in some doubt; see the notes after the results.", "structure": {"cell": {"a": 6.72, "c": 4.67}, "sites": [["Fe", "4d", "1/3", "2/3", 0], ["Fe", "6g", 0.2345, 0, 0.25], ["Si", "6g", 0.6012, 0, 0.25]], "relaxed_in": "r²SCAN", "starting_structure": "a measured one from the Crystallography Open Database", "slab": {"atoms": 96, "thickness_A": 11.0, "surface_cell": {"a": 8.25, "b": 12.42, "gamma": 77.7}}}, "values": {"surface_energy_J_per_m2": 1.98, "work_function_eV": 4.54, "tensile_surface_stress_averaged_over_directions_N_per_m": 1.1, "outer_atoms_move_out_from_slab_middle_A": {"Fe": -0.61}, "moment_within_spheres_of_topmost_atoms_μB": {"Fe": 2.9}, "their_moment_within_spheres_in_the_crystal_μB": {"Fe": 2.45}}, "ground_state": {"method": "r²SCAN", "program": "dft", "energy_above_hull_meV_per_atom": 6, "magnetic_order": "antiferromagnetic"}, "notes_on_the_results": {"notes": ["The remaining notes are on the crystal's structure and ground state.", "In its magnetic order, a distortion strains the crystal by up to 1.2% and shifts atoms by up to 0.09 Å, which is averaged out in the structure that is given."]}, "run_times": {"this_property": ["The learned potential PET-OMat, first guess at the structure, which DFT may not use (32 atoms): 8 s on 4 vCPUs (Intel Xeon).", "The learned potential PET-OMat, screening and relaxations of candidate slabs, 3 runs (at most 96 atoms): from 49 s (1 face) to 94 s (7 faces) on 16 vCPUs, summing to 3.6 min.", "r²SCAN relaxation in a fixed cell, 3 runs (spin-polarised, cell with vacuum): from 5.7 min (32 atoms, 48 k-points, 5 steps) to 5.3 h (96 atoms, 24 k-points, 6 steps) on 16 vCPUs (AMD EPYC), summing to 6.7 h.", "r²SCAN relaxation in a fixed cell (96 atoms, 24 k-points, spin-polarised, cell with vacuum, 6 steps): 31 min on 32 vCPUs (AMD EPYC).", "r²SCAN single point, 4 runs (spin-polarised): from 8.3 min (32 atoms, 630 k-points) to 35 min (96 atoms, 35 k-points, cell with vacuum) on 32 vCPUs, summing to 90 min.", "r²SCAN single point, 3 runs (32 atoms, spin-polarised): from 2.5 min (560 k-points) to 2.8 min (96 k-points, cell with vacuum) on 16 vCPUs (AMD EPYC), summing to 7.9 min.", "Together these used 175 vCPU-hours.", "These runs were for 4 cuts of its faces together."]}}